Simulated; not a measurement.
{"material": "ScRh on c-BN(110)", "family": "contacts to nitride semiconductors", "design": {"semiconductor": "c-BN", "face": "(110)", "contact": "ScRh"}, "name": "ScRh on c-BN(110)", "semiconductor": "c-BN", "semiconductor_face": "(110)", "contact": "ScRh", "contact_structure": "relaxed from COD 2310892", "contact_space_group": "Pm-3m", "spin": "none, so any magnetic order is left out", "terminating_element": null, "segregated_element": null, "method": "Periodic cells of alternating semiconductor and contact, each with two interfaces and its own orientation of the contact, which takes the strain. The learned potential PET-MAD chose each cell's endings and arrangement. Our DFT code then relaxed all but the semiconductor's middle in r²SCAN (PAW, 480 eV). A barrier joins r²SCAN's Fermi level to the bulk's HSE06 band edges through the electrostatic potential in that middle, with spin–orbit coupling in the valence edge. It and the interface energy are means of the cell's two interfaces. The interface energy is against the bulk semiconductor and the strained contact, whose strain energy is the learned potential's, at the chemical potentials given, which are in the middle of any range that is left free, and against the pure element for any added atoms. That with no reservoir has each cell at the potentials that favour it least, of those that the two crystals allow. A relaxation has settled once its forces are under 0.12 eV/Å and the next step promises under 0.03 eV, or once they are under 0.35 eV/Å and two steps have gained under 0.03 eV.", "check_against_measurements": {"summary": "This method failed its comparison with measurements on such contacts. Against published electron barriers of 13 contacts on GaN and AlN, it was 1.16 eV off (root mean square), though studies of n-type and p-type layers differ by more than that among themselves. Within one study, the difference between two contacts was 1.00 eV off, which is worse than the 0.42 eV of predicting none. AlGaN₂, BN, most compounds and interface energies are unchecked. That comparison came before the search was made to favour stoichiometric faces, and a rerun of most of its cases was still worse than predicting none. The calculated gaps of GaN and AlN are 3.15 and 5.61 eV, against a measured 3.43 (Liu et al., MRS Proceedings) and 6.02 (Physical Review B 82, 075208, 2010). So these values are this method's, and aren't known to be a real contact's.", "properties": {}}, "notes": ["with one cell, the barrier is that of the arrangement found, and another search could give a different one", "every interface is clean and at 0 K; the search lets the outer 3 to 4 Å of each crystal mix, which for a reactive metal can take up most or all of the contact, as that may be only 11 Å thick", "the search is short and can miss the lowest arrangement, and the barriers have no image lowering or band bending", "the k-mesh is shifted to leave out the zone's centre, so states at a band's very edge aren't sampled; a negative barrier means that the Fermi level lies in the band, and its size is rough", "VASP supplied the band edges' small steps from the k-mesh to the true extrema, and the spin–orbit shift", "in choosing the cells, any more or less N than a stoichiometric face has was priced at whichever end of the semiconductor's range of chemical potentials favours it least"], "electron_barrier_eV": 2.84, "hole_barrier_eV": 2.94, "hse06_band_gap_eV": 5.78, "interface_energy_J_per_m2": 3.04, "interface_energy_with_no_reservoir_J_per_m2": 3.04, "values_are": "means over the cells", "cells_without_a_result": 0, "barrier_standard_error_eV": 0.27, "barrier_standard_error_is": "from the 0.27 eV by which such a contact's cells usually scatter", "chemical_potentials_against_the_elements_eV": {"B": -1.32, "N": -1.32, "Sc": -1.09, "Rh": -1.09}, "cells": [{"contact_face": "(110)", "contact_strains_percent": [-2.5, -2.5], "area_angstrom2": 27.7, "formula": "B48N48Rh12Sc12", "electron_barrier_eV": 2.84, "hole_barrier_eV": 2.94, "interface_energy_J_per_m2": 3.04, "k_mesh": [6, 4, 1], "largest_force_eV_per_angstrom": 0.201, "relaxation_settled": true, "thickest_mixed_layer_angstrom": 0.0, "contact_atoms": 24, "contact_atoms_over_3.6_angstrom_from_the_semiconductors": 16, "structure_from_the_learned_potential": {"lattice_angstrom": [[2.555, 3.613, 0.0], [-5.11, 3.613, 0.0], [0.0, -1.789, 34.659]], "species": ["Sc", "Sc", "Rh", "Rh", "Rh", "Sc", "Sc", "Rh", "N", "N", "N", "B", "B", "B", "B", "N", "N", "N", "B", "B", "N", "N", "N", "B", "B", "B", "B", "N", "N", "N", "B", "B", "N", "N", "B", "B", "B", "N", "N", "N", "N", "B", "B", "B", "N", "N", "N", "B", "B", "B", "N", "N", "N", "B", "B", "B", "N", "N", "N", "B", "B", "B", "N", "N", "N", "B", "B", "B", "N", "N", "N", "B", "B", "B", "N", "N", "B", "N", "B", "B", "B", "N", "N", "N", "B", "B", "B", "B", "B", "N", "N", "N", "B", "B", "N", "N", "B", "N", "B", "B", "B", "N", "N", "N", "Rh", "Sc", "Sc", "Rh", "Rh", "Rh", "Sc", "Sc", "Sc", "Sc", "Rh", "Rh", "Sc", "Sc", "Rh", "Rh"], "cartesian_positions_angstrom": [[-1.212, 2.873, -13.876], [-3.75, 4.691, -13.87], [-1.201, 5.576, -13.843], [1.355, 3.795, -13.815], [-2.41, 3.824, -11.608], [-2.439, 6.524, -11.568], [0.032, 4.643, -11.522], [-0.01, 1.926, -11.557], [-2.567, 2.594, -9.625], [0.031, 2.693, -9.513], [-2.573, 6.266, -9.486], [-1.224, 1.899, -9.468], [-1.324, 5.461, -9.444], [1.271, 1.894, -9.422], [-2.562, 3.574, -8.31], [-3.834, 4.464, -8.318], [-1.288, 4.461, -8.305], [-1.265, 0.889, -8.302], [0.012, 3.632, -8.275], [-0.002, -0.016, -8.27], [-2.566, 2.682, -7.033], [0.01, 2.704, -7.017], [-2.556, 6.308, -7.002], [-1.27, 1.808, -6.999], [-1.289, 5.402, -6.995], [1.283, 1.798, -6.995], [-2.557, 3.604, -5.742], [-3.835, 4.505, -5.744], [-1.272, 0.897, -5.74], [-1.28, 4.502, -5.743], [0.004, 3.611, -5.731], [0.002, -0.011, -5.73], [-2.555, 2.701, -4.474], [0.005, 2.704, -4.469], [-1.273, 1.808, -4.462], [1.28, 1.803, -4.462], [-1.276, 5.415, -4.463], [-2.554, 6.314, -4.466], [-1.278, 4.517, -3.194], [-3.832, 4.517, -3.194], [-1.278, 0.903, -3.194], [-2.555, 3.613, -3.194], [-5.11, 3.613, -3.194], [0.0, 3.613, -3.194], [-2.555, 2.71, -1.916], [-2.555, 6.323, -1.916], [0.0, 2.71, -1.916], [-1.278, 5.42, -1.916], [1.278, 1.807, -1.916], [-1.278, 1.807, -1.916], [-1.278, 4.517, -0.639], [-3.832, 4.517, -0.639], [-1.278, 0.903, -0.639], [-2.555, 3.613, -0.639], [0.0, 0.0, -0.639], [0.0, 3.613, -0.639], [-2.555, 2.71, 0.639], [-2.555, 6.323, 0.639], [0.0, 2.71, 0.639], [-1.278, 5.42, 0.639], [-3.832, 5.42, 0.639], [-1.278, 1.807, 0.639], [-1.278, 4.517, 1.916], [-3.832, 4.517, 1.916], [-1.278, 0.903, 1.916], [-2.555, 3.613, 1.916], [-5.11, 3.613, 1.916], [0.0, 3.613, 1.916], [-2.555, 2.71, 3.194], [-2.555, 6.323, 3.194], [0.0, 2.71, 3.194], [-1.278, 5.42, 3.194], [1.278, 1.807, 3.194], [-1.278, 1.807, 3.194], [-1.274, 4.513, 4.471], [-1.272, 0.897, 4.466], [0.005, 3.613, 4.463], [-3.831, 4.512, 4.474], [0.006, -0.001, 4.461], [-2.552, 3.615, 4.466], [-1.273, 1.801, 5.731], [0.004, 2.701, 5.743], [-2.55, 6.318, 5.742], [-2.547, 2.709, 5.745], [-1.269, 5.422, 5.734], [1.284, 1.802, 5.742], [0.01, 3.606, 6.994], [-2.54, 3.617, 7.004], [-0.002, -0.012, 6.998], [-1.274, 0.888, 7.0], [-1.261, 4.515, 7.019], [-3.833, 4.496, 7.033], [-1.27, 1.794, 8.268], [-1.261, 5.441, 8.284], [-2.534, 2.694, 8.301], [-2.559, 6.276, 8.309], [1.279, 1.775, 8.313], [0.008, 2.663, 8.319], [-0.002, 3.71, 9.425], [-0.033, 0.047, 9.452], [-2.495, 3.703, 9.471], [1.272, 4.468, 9.49], [-1.246, 4.506, 9.52], [-3.834, 4.413, 9.629], [-1.281, 3.747, 11.56], [-3.791, 2.852, 11.534], [-1.15, 1.121, 11.573], [1.432, 2.029, 11.614], [-2.47, 2.006, 13.821], [0.084, 0.174, 13.846], [0.089, 2.903, 13.873], [-2.482, 4.697, 13.883], [-1.196, 1.092, 16.171], [-3.751, 2.895, 16.174], [1.357, 1.992, 16.183], [-1.195, 3.803, 16.179], [0.079, 2.895, 18.491], [-2.476, 4.705, 18.494], [0.08, 0.19, 18.485], [-2.478, 1.991, 18.48]]}, "structure_relaxed_in_r2scan": {"lattice_angstrom": [[2.555, 3.613, 0.0], [-5.11, 3.613, 0.0], [0.003, -1.818, 34.599]], "species": ["Sc", "Sc", "Rh", "Rh", "Rh", "Sc", "Sc", "Rh", "N", "N", "N", "B", "B", "B", "B", "N", "N", "N", "B", "B", "N", "N", "N", "B", "B", "B", "B", "N", "N", "N", "B", "B", "N", "N", "B", "B", "B", "N", "N", "N", "N", "B", "B", "B", "N", "N", "N", "B", "B", "B", "N", "N", "N", "B", "B", "B", "N", "N", "N", "B", "B", "B", "N", "N", "N", "B", "B", "B", "N", "N", "N", "B", "B", "B", "N", "N", "B", "N", "B", "B", "B", "N", "N", "N", "B", "B", "B", "B", "B", "N", "N", "N", "B", "B", "N", "N", "B", "N", "B", "B", "B", "N", "N", "N", "Rh", "Sc", "Sc", "Rh", "Rh", "Rh", "Sc", "Sc", "Sc", "Sc", "Rh", "Rh", "Sc", "Sc", "Rh", "Rh"], "cartesian_positions_angstrom": [[-1.215, 2.986, -13.85], [-3.744, 4.806, -13.82], [-1.21, 5.694, -13.813], [1.363, 3.907, -13.821], [-2.371, 3.917, -11.507], [-2.451, 6.645, -11.533], [0.034, 4.756, -11.504], [-0.042, 2.062, -11.551], [-2.569, 2.632, -9.636], [0.032, 2.723, -9.517], [-2.573, 6.306, -9.479], [-1.214, 1.905, -9.511], [-1.349, 5.436, -9.529], [1.274, 1.916, -9.442], [-2.563, 3.59, -8.342], [-3.832, 4.493, -8.321], [-1.294, 4.494, -8.309], [-1.263, 0.922, -8.304], [0.01, 3.664, -8.313], [-0.003, 0.013, -8.295], [-2.561, 2.705, -7.039], [0.008, 2.724, -7.024], [-2.557, 6.326, -7.007], [-1.271, 1.823, -7.023], [-1.286, 5.417, -7.022], [1.28, 1.814, -7.012], [-2.556, 3.61, -5.753], [-3.831, 4.515, -5.747], [-1.275, 0.911, -5.748], [-1.279, 4.514, -5.748], [0.004, 3.617, -5.745], [-0.001, 0.001, -5.743], [-2.556, 2.709, -4.472], [0.002, 2.71, -4.469], [-1.277, 1.808, -4.47], [1.28, 1.808, -4.468], [-1.278, 5.42, -4.469], [-2.554, 6.326, -4.468], [-1.278, 4.517, -3.194], [-3.832, 4.517, -3.194], [-1.278, 0.903, -3.194], [-2.555, 3.613, -3.194], [-5.11, 3.613, -3.194], [0.0, 3.613, -3.194], [-2.555, 2.71, -1.916], [-2.555, 6.323, -1.916], [0.0, 2.71, -1.916], [-1.278, 5.42, -1.916], [1.278, 1.807, -1.916], [-1.278, 1.807, -1.916], [-1.278, 4.517, -0.639], [-3.832, 4.517, -0.639], [-1.278, 0.903, -0.639], [-2.555, 3.613, -0.639], [0.0, 0.0, -0.639], [0.0, 3.613, -0.639], [-2.555, 2.71, 0.639], [-2.555, 6.323, 0.639], [0.0, 2.71, 0.639], [-1.278, 5.42, 0.639], [-3.832, 5.42, 0.639], [-1.278, 1.807, 0.639], [-1.278, 4.517, 1.916], [-3.832, 4.517, 1.916], [-1.278, 0.903, 1.916], [-2.555, 3.613, 1.916], [-5.11, 3.613, 1.916], [0.0, 3.613, 1.916], [-2.555, 2.71, 3.194], [-2.555, 6.323, 3.194], [0.0, 2.71, 3.194], [-1.278, 5.42, 3.194], [1.278, 1.807, 3.194], [-1.278, 1.807, 3.194], [-1.274, 4.512, 4.466], [-1.276, 0.904, 4.466], [0.005, 3.61, 4.472], [-3.833, 4.512, 4.469], [-0.001, -0.002, 4.47], [-2.555, 3.612, 4.471], [-1.277, 1.802, 5.743], [0.004, 2.702, 5.75], [-2.558, 6.315, 5.745], [-2.551, 2.711, 5.746], [-1.274, 5.42, 5.741], [1.277, 1.795, 5.753], [0.003, 3.617, 7.012], [-2.547, 3.625, 7.02], [-0.009, -0.009, 7.018], [-1.278, 0.901, 7.006], [-1.269, 4.527, 7.02], [-3.838, 4.505, 7.04], [-1.282, 1.818, 8.292], [-1.266, 5.467, 8.308], [-2.542, 2.728, 8.303], [-2.567, 6.301, 8.31], [1.272, 1.783, 8.338], [0.0, 2.682, 8.322], [-0.004, 3.724, 9.439], [-0.07, 0.018, 9.526], [-2.492, 3.713, 9.509], [1.26, 4.499, 9.478], [-1.247, 4.531, 9.516], [-3.846, 4.442, 9.634], [-1.319, 3.866, 11.549], [-3.798, 2.945, 11.5], [-1.173, 1.22, 11.532], [1.461, 2.107, 11.507], [-2.469, 2.094, 13.82], [0.068, 0.268, 13.812], [0.089, 2.993, 13.819], [-2.492, 4.786, 13.848], [-1.199, 1.177, 16.132], [-3.759, 2.98, 16.145], [1.354, 2.078, 16.147], [-1.202, 3.886, 16.145], [0.074, 2.978, 18.453], [-2.476, 4.789, 18.466], [0.076, 0.271, 18.454], [-2.478, 2.077, 18.452]]}}], "run_times": ["structure search with the learned potential PET-MAD (120 atoms): 902 s on 16 vCPUs (AMD EPYC).", "r²SCAN relaxation in our DFT code (120 atoms): 257 s on 16 vCPUs (AMD EPYC).", "r²SCAN single point in our DFT code (120 atoms): 250 s on 16 vCPUs (AMD EPYC)."]}